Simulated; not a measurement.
{"formula": "LuCu5", "space_group": "F-43m", "property": "surface energy and work function", "of": {"face": "(1 0 0)", "termination": "half a plane of Cu, with 2 Cu at 0.87 Å beneath it as cut"}, "method": {"name": "r²SCAN on a slab", "program": "our DFT code", "known_error": "In our r²SCAN tests, work functions were 0.2 eV too low on average and up to 0.7 (37 faces of 16 crystals), and five elements' mean surface energies within 21% of measurement; compounds' are untested."}, "notes": ["The surface stress is rough: in our test on one face of a metal, it went from 0.8 to 1.9 N/m with the mesh and the thickness.", "The cut leaves half of one plane on each side, and a face that ends in a whole plane can have very different values.", "The cut breaks 41.9 Cu–Cu (2.46 to 2.86 Å) and 25.2 Lu–Cu (2.86 to 2.99 Å) bonds per nm², for the two new faces together.", "The slab is bare and stoichiometric. A learned potential (PET-OMat) chose its cut and starting positions, from which r²SCAN relaxed it. A reconstruction may have been missed, and no other thickness was tried."], "values": {"surface_energy_J_per_m2": 1.6, "work_function_eV": 4.42, "tensile_surface_stress_averaged_over_directions_N_per_m": 0.6, "outer_atoms_move_out_from_slab_middle_A": {"Cu": -0.46}}, "structure": {"cell": {"a": 6.906}, "sites": [["Lu", "4a", 0, 0, 0], ["Cu", "4c", 0.25, 0.25, 0.25], ["Cu", "16e", 0.624, 0.624, 0.624]], "relaxed_in": "r²SCAN", "starting_structure": "a calculated one from the Materials Project", "slab": {"atoms": 60, "thickness_A": 17.3, "surface_cell": {"a": 6.91, "b": 6.91, "gamma": 90.0}}}, "ground_state": {"method": "r²SCAN", "program": "our DFT code", "energy_above_hull_meV_per_atom": 0, "magnetic_order": "none"}, "notes_on_the_results": {"notes": ["Another cut of this face gives 1.62 J/m², as the mean of its two sides.", "Another cut of this face gives 1.65 J/m², as the mean of its two sides.", "The remaining notes are on the crystal's structure and ground state.", "An estimate puts this formula's other structure higher. It rests on a stored DFT result in VASP's r²SCAN, shifted by a fit to the scale of our DFT code's r²SCAN. Only the shift depends on a structure that a learned potential relaxed."]}, "run_times": {"this_property": ["The learned potential PET-OMat, first guess at the structure, which DFT may not use (6 atoms): 11 s on 4 vCPUs (AMD EPYC).", "The learned potential PET-OMat, screening and relaxations of candidate slabs, 3 runs (at most 112 atoms): from 43 s (1 face) to 2.8 min (7 faces) on 16 vCPUs (AMD EPYC), summing to 4.3 min.", "Our DFT code, r²SCAN relaxation in a fixed cell, 7 runs (cell with vacuum): from 15 s (24 atoms, 64 k-points, 4 steps) to 5.2 min (60 atoms, 32 k-points, 4 steps) on 16 vCPUs, summing to 13 min.", "Our DFT code, r²SCAN single point, 9 runs: from 16 s (24 atoms, 144 k-points, cell with vacuum) to 5.1 min (60 atoms, 72 k-points, cell with vacuum) on 16 vCPUs, summing to 13 min.", "Our DFT code, r²SCAN single point, 3 runs (6 atoms): from 2.4 min (2,448 k-points) to 4.5 min (2,592 k-points) on 4 vCPUs (Intel Xeon), summing to 9.6 min.", "Together these used 8.6 vCPU-hours.", "These runs were for 7 cuts of its faces together."]}}